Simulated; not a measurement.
{"material": "amorphous Ge₂₇Te₄₀Se₃₃", "family": "infrared chalcogenide glasses", "design": {"base": "Te", "second": "Ge", "second_percent": 27, "third": "Se", "third_percent": 33, "fourth": null, "fourth_percent": 0}, "nominal_atomic_percent": {"Ge": 27.0, "Se": 33.0, "Te": 40.0}, "method": "One cell of this glass, which learned potentials quenched from the melt and DFT then relaxed. One cell's values scatter about the glass's. The melts were cooled under a load, which was chosen to bring six trial glasses near their measured densities. So fast a quench leaves more disorder than a real glass has, and the composition may really crystallise or unmix. VASP then calculated the cells in r²SCAN+rVV10 at one k-point, without spin. A cell counts as relaxed if no force is over 0.15 eV/Å. A learned potential proposes how the ions follow a strain or a field, and directions in which it slides are pinned. That can leave one cell's modulus a fifth too high. The moduli are Voigt's averages, an upper bound. Neighbours are counted within 0.4 Å of the sum of their covalent radii but not across four-membered rings, and their means are over the atoms. The mean bond length averages each kind of bond's median. The formation energy is from the elements' crystals and molecules, whose runs had their own cutoff and k-meshes, with no correction. The electrons' responses are plain r²SCAN's. The spectrum is of independent electrons on a finer mesh, with the empty bands raised by HSE06's shift. Tauc's line is fitted where α is 100,000 to 400,000 per cm. The index is at 1550 nm, from that spectrum alone. The index leaves out the defects' absorption, below the Tauc gap or under 0.25 eV in r²SCAN. A nearly gapless cell's index can be a fifth from the others'.", "check_against_measurements": {"summary": "Against measurements on chalcogenide films and glasses, this method's mean error, and its root-mean-square error in a change, were: density 3% low and 4% (32 cases, and 1 with no value); Young's modulus 14% low and 20% (32 cases); index 7% high and 11% (18 cases); dielectric constant κ 4% high and 24% (8 cases, and 2 with no value); Tauc gap 22% low and 29% (27 cases). Over amorphous materials of all sorts, they were 1% high and 2% for 50 bond lengths, and 1% high and 13% for 53 coordination numbers. Between like materials the Tauc gap did no better than predicting no change. There were too few cases to judge dielectric constant κ. No formation energy or thermal conductivity was compared.", "properties": {"density": {"bar": "met", "least_change_taken_as_resolved": "10%"}, "Young's modulus": {"bar": "missed, with an error in a change of 20%, against a bar of 13% and 44% for predicting no change", "least_change_taken_as_resolved": "22%"}, "refractive index": {"bar": "missed, with an error in a change of 11%, against a bar of 3.5% and 22% for predicting no change", "least_change_taken_as_resolved": "13%"}, "mean bond length": {"bar": "missed, with an error in a change of 2.7% among films, against a bar of 2% and 22% for predicting no change", "least_change_taken_as_resolved": "4%"}, "mean coordination number": {"bar": "missed, with an error in a change of 13% (15% among films), against a bar of 10% and 69% for predicting no change", "least_change_taken_as_resolved": "17%"}}, "failed": {"Tauc gap, between like materials": "an error in a change of 29%, against a bar of 9% and 24% for predicting no change"}}, "atoms_in_the_cell": {"Ge": 27, "Se": 33, "Te": 40}, "density_g_per_cm3": 4.909, "youngs_modulus_gpa": 20.707, "mean_coordination": 2.64, "mean_bond_length_angstrom": 2.548, "formation_energy_ev_per_atom": -0.051, "refractive_index": 3.329, "tauc_gap_ev": 0.969, "bulk_modulus_gpa": 14.624, "shear_modulus_gpa": 8.191, "hse06_gap_between_levels_at_gamma_ev": 1.037, "failures": ["It gave no response to a field. The electrons didn't reach self-consistency."], "structure_from_the_learned_potential": {"cubic_cell_side_angstrom": 14.859, "positions_angstrom": {"Ge": [[2.376, 2.417, 9.441], [2.189, 14.259, 7.267], [3.138, 5.627, 11.128], [12.752, 8.349, 9.135], [3.929, 9.164, 12.801], [7.523, 3.702, 2.007], [0.749, 4.702, 0.807], [13.827, 1.382, 5.676], [9.341, 2.073, 12.854], [2.655, 6.396, 3.305], [9.441, 4.796, 0.779], [0.308, 4.751, 7.76], [13.42, 13.131, 12.696], [9.787, 13.552, 12.141], [7.153, 3.133, 5.125], [0.135, 3.891, 11.959], [7.031, 12.076, 0.378], [11.957, 5.03, 7.061], [14.489, 12.87, 3.895], [13.142, 2.251, 14.674], [7.494, 10.641, 11.571], [2.791, 11.807, 5.209], [5.2, 9.57, 3.33], [2.374, 12.419, 13.061], [11.392, 13.503, 5.436], [8.795, 10.354, 3.219], [13.31, 10.968, 10.535]], "Se": [[12.023, 6.7, 10.634], [11.514, 0.922, 6.102], [5.563, 11.769, 2.412], [13.485, 13.335, 10.324], [2.699, 4.321, 2.129], [0.771, 5.938, 10.937], [3.383, 0.249, 9.179], [8.077, 0.04, 13.05], [1.729, 11.9, 7.361], [11.402, 10.326, 9.288], [6.219, 4.81, 3.69], [14.836, 9.397, 9.674], [3.88, 3.353, 11.072], [0.063, 0.451, 7.581], [2.257, 10.271, 14.103], [13.365, 12.287, 5.894], [10.136, 5.478, 5.397], [4.286, 9.992, 5.526], [11.52, 14.138, 13.681], [10.772, 10.021, 4.545], [3.538, 6.174, 5.462], [10.148, 14.257, 9.822], [9.629, 11.228, 12.457], [10.829, 13.425, 3.058], [13.312, 10.783, 12.917], [2.261, 12.083, 10.748], [13.624, 3.749, 1.682], [8.471, 2.015, 3.449], [1.473, 3.338, 13.833], [2.465, 3.623, 7.444], [1.293, 11.263, 3.422], [0.163, 2.146, 10.377], [9.195, 10.839, 0.973]], "Te": [[0.185, 7.112, 3.644], [10.918, 6.627, 1.953], [5.439, 1.97, 6.737], [10.425, 2.317, 0.439], [7.17, 14.552, 6.961], [6.725, 7.293, 6.617], [8.851, 8.452, 8.019], [6.3, 12.805, 10.721], [9.465, 12.286, 6.7], [8.844, 3.923, 6.943], [7.402, 8.209, 3.448], [7.578, 12.299, 4.481], [4.004, 6.599, 13.371], [7.43, 3.792, 12.452], [0.574, 14.136, 13.917], [3.551, 9.78, 10.272], [6.282, 5.365, 8.52], [4.435, 13.852, 13.766], [13.364, 7.306, 12.992], [3.709, 14.257, 5.139], [14.787, 0.539, 3.403], [13.973, 3.974, 5.347], [3.223, 14.714, 1.284], [6.13, 2.403, 0.244], [3.574, 8.322, 1.775], [0.352, 7.273, 0.601], [6.361, 9.723, 13.806], [11.075, 8.117, 14.471], [8.103, 0.871, 9.289], [11.301, 2.092, 11.081], [1.133, 7.079, 6.468], [7.733, 8.284, 10.505], [12.775, 12.317, 1.926], [5.633, 0.604, 2.371], [12.465, 4.091, 12.709], [5.781, 12.075, 8.178], [3.979, 6.95, 9.084], [9.053, 5.963, 13.319], [12.933, 7.568, 6.664], [12.59, 9.611, 2.889]]}}, "structure_relaxed_by_dft": {"cubic_cell_side_angstrom": 14.845, "positions_angstrom": {"Ge": [[2.388, 2.32, 9.51], [2.148, 14.28, 7.184], [3.273, 5.45, 11.312], [12.83, 8.282, 9.17], [3.705, 8.915, 12.775], [7.499, 3.823, 1.959], [0.664, 4.645, 0.935], [13.823, 1.463, 5.565], [9.293, 2.171, 12.762], [2.687, 6.263, 3.4], [9.387, 4.861, 0.678], [0.319, 4.729, 7.796], [13.338, 13.14, 12.721], [9.671, 13.617, 11.981], [7.206, 3.291, 5.105], [0.146, 3.781, 12.037], [6.942, 11.864, 0.349], [12.021, 4.991, 6.929], [14.483, 12.957, 3.794], [13.209, 2.125, 14.735], [7.337, 10.643, 11.591], [2.721, 11.813, 5.122], [5.223, 9.397, 3.429], [2.317, 12.265, 13.138], [11.358, 13.615, 5.347], [8.803, 10.421, 3.28], [13.301, 10.916, 10.601]], "Se": [[12.149, 6.564, 10.64], [11.491, 1.069, 5.956], [5.485, 11.567, 2.454], [13.443, 13.282, 10.336], [2.515, 4.128, 2.356], [0.899, 5.763, 10.996], [3.367, 0.161, 9.127], [7.982, 0.171, 12.887], [1.615, 11.925, 7.235], [11.395, 10.187, 9.4], [6.246, 4.958, 3.663], [0.037, 9.377, 9.745], [3.924, 3.146, 11.152], [0.034, 0.537, 7.489], [2.329, 10.257, 14.393], [13.342, 12.404, 5.794], [10.185, 5.615, 5.367], [4.1, 9.903, 5.522], [11.394, 14.172, 13.588], [10.818, 10.158, 4.581], [3.569, 6.055, 5.555], [10.148, 14.533, 9.711], [9.453, 11.333, 12.53], [10.776, 13.524, 2.976], [13.273, 10.79, 12.984], [2.007, 11.972, 10.807], [13.507, 3.69, 1.766], [8.508, 2.179, 3.415], [1.343, 3.158, 14.003], [2.479, 3.602, 7.557], [1.25, 11.305, 3.29], [0.219, 1.971, 10.53], [9.196, 10.862, 1.023]], "Te": [[0.3, 7.262, 3.644], [10.913, 6.628, 1.82], [5.485, 2.018, 6.57], [10.347, 2.347, 0.366], [7.478, 14.82, 6.531], [6.651, 7.332, 6.761], [8.806, 8.617, 8.01], [6.589, 12.87, 10.431], [9.455, 12.411, 6.687], [8.885, 4.07, 6.934], [7.528, 8.204, 3.537], [7.391, 12.184, 4.603], [4.094, 6.281, 13.608], [7.384, 3.908, 12.392], [0.539, 14.087, 13.957], [3.812, 10.208, 10.152], [6.242, 5.336, 8.585], [4.408, 13.782, 13.551], [13.329, 7.348, 12.914], [3.62, 14.272, 5.007], [14.73, 0.639, 3.253], [14.091, 4.042, 5.276], [3.397, 14.554, 1.218], [6.097, 2.429, 0.268], [3.919, 7.9, 1.788], [0.429, 7.224, 0.646], [6.237, 9.523, 13.754], [11.095, 8.221, 14.399], [8.003, 0.978, 9.102], [11.296, 2.193, 11.036], [1.212, 7.052, 6.567], [7.788, 8.313, 10.517], [12.709, 12.362, 1.871], [5.823, 0.464, 2.268], [12.496, 4.028, 12.869], [5.411, 11.706, 8.256], [4.033, 6.933, 9.32], [9.019, 6.03, 13.223], [13.014, 7.565, 6.695], [12.495, 9.654, 2.799]]}}, "run_times": ["melt and quench on a learned NEP in LAMMPS, and an anneal on PET-MAD-S 1.6, 6 runs (100 atoms): 973 to 1,367 s each on 4 vCPUs (AMD EPYC).", "r²SCAN+rVV10 relaxation in VASP, 6 runs (100 atoms): 712 to 3,127 s each on 16 vCPUs (AMD EPYC, Intel Xeon).", "r²SCAN response to a field in VASP, 3 runs (100 atoms): 3,538 to 6,524 s each on 16 vCPUs (AMD EPYC).", "r²SCAN+rVV10 force constants in VASP, 2 runs (100 atoms): 991 to 999 s each on 16 vCPUs (AMD EPYC).", "r²SCAN+rVV10 elastic constants in VASP, 6 runs (100 atoms): 867 to 2,982 s each on 16 vCPUs (AMD EPYC, Intel Xeon).", "HSE06 levels in VASP, 4 runs (100 atoms): 248 to 416 s each on 16 vCPUs (AMD EPYC).", "r²SCAN optical spectrum in VASP, 4 runs (100 atoms): 428 to 1,024 s each on 16 vCPUs (AMD EPYC, Intel Xeon).", "r²SCAN response to a field in VASP, with no result: 9,222 s on 16 vCPUs (AMD EPYC)."]}